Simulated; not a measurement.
{"formula": "La3Ir2In3", "space_group": "P-62m", "property": "electric field gradients and quadrupole couplings", "method": {"name": "r²SCAN", "program": "dft", "known_error": "These runs use's own PAW data, which differ from the ground state's."}, "notes": ["The gradients are for atoms at rest. Vzz is the tensor's principal value of largest size. A coupling is the size of eQVzz/h, for the isotope's tabulated quadrupole moment Q (Stone, IAEA, INDC(NDS)-0833, 2021).", "Spin–orbit coupling is left out, which can move the gradients at and beside Ir and In. In our tests it moved some heavy elements' by next to nothing, and Bi's in Bi₂Se₃ by over half."], "caution": "Some of these results are doubtful; see the notes after them.", "values": {"sites": {"La": {"Vzz_1e21_V_per_m2": -7.97, "asymmetry": 0.76, "isotope": "139La", "quadrupole_coupling_size_MHz": 39.7, "highest_NQR_line_MHz": 7.98}, "Ir": {"Vzz_1e21_V_per_m2": 28.2, "asymmetry": 0.0, "Vzz_axis": "along c", "isotope": "191Ir", "quadrupole_coupling_size_MHz": 556, "highest_NQR_line_MHz": 278}, "In": {"Vzz_1e21_V_per_m2": -7.24, "asymmetry": 0.44, "isotope": "115In", "quadrupole_coupling_size_MHz": 135, "highest_NQR_line_MHz": 22.2}}}, "structure": {"cell": {"a": 7.711, "c": 4}, "sites": [["La", "3f", 0.419, 0, 0], ["Ir", "2d", "1/3", "2/3", 0.5], ["In", "3g", 0.7644, 0, 0.5]], "relaxed_in": "r²SCAN", "starting_structure": "a calculated one from the Alexandria database"}, "ground_state": {"method": "r²SCAN", "program": "dft", "energy_above_hull_meV_per_atom": 75, "magnetic_order": "none"}, "notes_on_the_results": {"notes": ["By Löwdin's projections in the DFT code, Ir's d orbitals hold 8.16 electrons, and dxy + dx²−y² − (dxz + dyz)/2 − dz² is −0.02, with z along the axis of Vzz. These counts move charge from anions to cations, so they compare only between sites with like neighbours, and to about 0.03 electron. A positive imbalance makes Vzz more positive, but uneven p orbitals, which aren't counted, often outweigh it.", "The gradient at Ir is less sure than the known error says.", "At La and In, a coarser mesh of k-points may change the gradient by up to a quarter, or by 0.04 × 10²¹ V/m² where it is small."]}, "run_times": {"this_property": ["r²SCAN single point with electric field gradients (8 atoms, 2,420 k-points): 1.9 min on 4 vCPUs (Intel Xeon).", "r²SCAN single point with electric field gradients on a coarser k-mesh as a check (8 atoms, 1,296 k-points): 74 s on 4 vCPUs (Intel Xeon).", "r²SCAN single point (8 atoms, 588 k-points): 26 s on 4 vCPUs (AMD EPYC).", "Together these used 14 vCPU-minutes."]}}